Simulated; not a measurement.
{"formula": "Ca7LaN3", "space_group": "P3m1", "property": "electric field gradients and quadrupole couplings", "method": {"name": "r²SCAN+rVV10", "program": "dft", "known_error": "In our tests on 74 crystals, 83 quadrupole couplings of various elements lay typically 10% from the measured ones, and within 25% four times in five, though small ones can be far off."}, "notes": ["The gradients are for atoms at rest. Vzz is the tensor's principal value of largest size. A coupling is the size of eQVzz/h, for the isotope's tabulated quadrupole moment Q (Stone, IAEA, INDC(NDS)-0833, 2021). A site's number counts its element's sites in the structure's order."], "caution": "Some of these results are doubtful; see the notes after them.", "values": {"sites": {"Ca1": {"Vzz_1e21_V_per_m2": -1.02, "asymmetry": 0.0, "isotope": "43Ca", "quadrupole_coupling_size_MHz": 1.01, "highest_NQR_line_MHz": 0.216}, "Ca2": {"Vzz_1e21_V_per_m2": 3.22, "asymmetry": 0.46, "isotope": "43Ca", "quadrupole_coupling_size_MHz": 3.18, "highest_NQR_line_MHz": 0.666}, "Ca3": {"Vzz_1e21_V_per_m2": 3.17, "asymmetry": 0.0, "isotope": "43Ca", "quadrupole_coupling_size_MHz": 3.12, "highest_NQR_line_MHz": 0.669}, "La": {"Vzz_1e21_V_per_m2": -7.9, "asymmetry": 0.0, "isotope": "139La", "quadrupole_coupling_size_MHz": 39.4, "highest_NQR_line_MHz": 8.44}, "N": {"Vzz_1e21_V_per_m2": -1.13, "asymmetry": 0.08, "Vzz_axis": "along its bonds to Ca and La", "isotope": "14N", "quadrupole_coupling_size_MHz": 0.557, "highest_NQR_line_MHz": 0.428}}}, "structure": {"cell": {"a": 7.294, "c": 6.352}, "sites": [["Ca", "1a", 0, 0, 0], ["Ca", "3d", 0.4921, 0.5079, 0.0149], ["Ca", "3d", 0.8426, 0.1574, 0.5779], ["La", "1b", "1/3", "2/3", 0.5851], ["N", "3d", 0.1699, 0.8301, 0.7849]], "relaxed_in": "r²SCAN+rVV10", "starting_structure": "a calculated one from the Alexandria database"}, "ground_state": {"method": "r²SCAN+rVV10", "program": "dft", "energy_above_hull_meV_per_atom": 41, "magnetic_order": "none"}, "notes_on_the_results": {"notes": ["Among the atoms of N, Vzz lies along 3 different directions.", "By Löwdin's projections, N's p orbital along the axis of Vzz holds 1.43 electrons, and the two across it 1.44 each on average. These counts move charge from anions to cations, so they compare only between sites with like neighbours, and to about 0.03 electron. In our tests an imbalance of under 0.2 electron followed the gradient poorly.", "At Ca1, Ca2, Ca3 and La, a coarser mesh of k-points may change the gradient by up to a quarter, or by 0.04 × 10²¹ V/m² where it is small.", "The remaining notes are on the crystal's structure and ground state.", "No moments are counted, by the atomic spheres and the net moment, but the run that gives the ground state's energy is spin-polarised, which the real crystal may not be. Its spin density's absolute value adds up to 0.19 μB per atom. Other results here may be for a state without spin."]}, "run_times": {"this_property": ["r²SCAN+rVV10 single point with electric field gradients, 2 runs (11 atoms): 12 s (384 k-points) and 22 s (750 k-points) on 16 vCPUs (AMD EPYC).", "r²SCAN+rVV10 single point (11 atoms, 384 k-points, spin-polarised): 64 s on 16 vCPUs (AMD EPYC).", "Together these used 26 vCPU-minutes."]}}